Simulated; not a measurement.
{"material": "amorphous SiO₂/largely crystalline HfO₂ with an oxide layer of 75% Gd and 25% Lu", "family": "dipole layers between amorphous silica and largely crystalline hafnia", "design": {"dopant": "Gd", "codopant": "Lu", "share": 25}, "added_cations_1e14_per_cm2": {"Gd": 5.44, "Lu": 1.81}, "method": "Learned potentials made this structure. NEP89 quenched the two films, and PET-MAD relaxed them, and then, with every mass set to 25 u, melted the middle of the stack at 5000 K, held it at 3200 K for 4.5 ps, cooled it to 1400 K in 9 ps and then to 100 K, and relaxed it. r²SCAN in VASP at 420 eV (PAW, Γ point, dipole correction) then relaxed it for up to 12 steps, towards 0.12 eV/Å. Atoms tagged 0 stayed where the potentials put them, and those tagged 2 moved as one body. A threshold shift is the vacuum step of a blank, which is the same stack with a layer of HfO₂, less this stack's. The learned potential is poor for open 4f shells, so it melted Y in place of Gd, and only the DFT relaxation tells the two apart. There Gd is trivalent, with its 4f electrons held in the core, so their levels are left out of the gap. Our DFT code has no PAW file of Eu, Gd or Yb with 4f in the core, so VASP calculated these cells. The undoped ones are our DFT code's.", "check_against_measurements": "This method missed its check: for six elements, differences between mean shifts were 0.32 V off, where 0.25 was allowed and predicting no change gives 0.44. That supports a large change's direction, and not its size. The other quantities are unchecked. Measured with Gd alone, in other stacks: about −0.35 V from a cap of unknown dose, though +0.11 V without the gate's silicon overlayer (Caraveo-Frescas et al., Applied Physics Letters, 2012). No measured shift was compared for Lu.", "limits": "There is no silicon channel, gate metal or fixed charge, and the layer was put at the interface by hand. The potentials have no explicit long-range electrostatics. PET-MAD's energies favour large dipoles more than r²SCAN's do, so it probably exaggerates differences between layers. The slab's free faces can set its gap. The melt's height is fixed by an assumed volume for each oxide, which the added thickness mostly repeats.", "note": "This is one small glass. Its step scatters from glass to glass by 0.6 to 1.2 V, depending on the layer, so only the mean of many is a prediction. A state's shares are of its weight inside VASP's PAW spheres, and another division would give other shares.", "zero_of_the_shifts": "The blank only adds HfO₂ to HfO₂, which should shift nothing, yet its vacuum step lies 0.26 ± 0.05 V from that of the stack with no layer, for an unknown cause. So the zero of these shifts is unsure by about that much, and those from the blank were mostly more negative than the measured ones.", "threshold_shift_of_all_cells_V": {"mean": -0.464, "standard_error": 0.085, "cells": 128, "mean_from_the_stack_with_no_layer": -0.2}, "r2SCAN": {"vacuum_step_hafnia_less_silica_eV": -1.087, "slab_gap_eV": 4.364, "highest_filled_state_shares": {"O": 0.92, "Si": 0.0, "Hf": 0.07, "Gd": 0.01, "Lu": 0.0}, "lowest_empty_state_shares": {"O": 0.16, "Si": 0.0, "Hf": 0.77, "Gd": 0.06, "Lu": 0.01}, "threshold_shift_V": -0.406, "largest_force_left_eV_per_angstrom": 0.133, "dopants": {"Gd": {"effective_coordination_number": 5.37, "oxygen_bond_angstrom": 2.274, "share_of_its_oxygens_on_Si": 0.28, "share_of_its_oxygens_on_Hf": 0.86}, "Lu": {"effective_coordination_number": 4.93, "oxygen_bond_angstrom": 2.17, "share_of_its_oxygens_on_Si": 0.0, "share_of_its_oxygens_on_Hf": 0.88}}, "Si_O_Si_bridges": 44, "oxygens_on_one_Si": 8, "O_O_bonds": 0}, "structure_from_the_learned_potentials": {"cell_angstrom": [10.5, 10.5, 29.0], "elements": "O Si Si O O Si Si O O Si O O Si O O O O O Si O O O O O O O O O Si O O Si O O O Si Si O O O Si O O O Si O O Si O O Si Si Si O Si O O O O Si O O Si Si Si O Si Si O O O O Hf Hf O Hf Hf O O O Hf Hf O O O O O O O O O O Hf O O O Hf Hf Hf O O O O O O Hf O Hf O O O O O O O O O Hf Hf Hf O O O Hf O O O Hf O O Hf Hf Hf O O Hf O O Hf O O Hf O Hf O Gd O Gd O Gd O Lu Gd O Gd O O O O Lu O O Gd O", "tags": "10001011111010010011000010101010111011110000100001011100011010100010011012111211221212221212222112122111222112121122222121111112121121222211112211111111111111111111", "positions_angstrom": [[10.362, 0.338, 9.559], [2.773, 7.508, 6.003], [5.548, 6.995, 6.807], [3.584, 1.217, 7.748], [2.268, 1.39, 9.984], [3.217, 6.475, 8.513], [0.046, 4.443, 10.293], [0.859, 10.185, 14.578], [4.307, 0.031, 10.439], [4.267, 10.402, 12.08], [8.207, 2.559, 9.073], [2.497, 7.604, 7.602], [0.732, 1.375, 10.43], [8.548, 8.969, 5.845], [0.393, 4.509, 6.581], [9.139, 9.464, 11.334], [6.854, 7.806, 7.319], [10.115, 5.268, 8.944], [3.745, 1.175, 9.39], [4.64, 8.88, 12.398], [9.142, 8.653, 8.415], [6.147, 5.694, 6.045], [2.276, 0.732, 5.615], [8.913, 0.657, 7.382], [0.248, 2.858, 10.021], [10.33, 0.14, 5.238], [0.531, 0.961, 12.016], [8.212, 4.478, 7.289], [1.23, 10.33, 12.995], [4.796, 1.503, 5.465], [9.11, 4.268, 11.179], [2.027, 4.667, 6.535], [2.925, 6.806, 10.057], [6.952, 10.158, 12.278], [4.828, 2.298, 9.724], [0.05, 9.358, 8.835], [5.329, 3.791, 9.54], [5.007, 1.085, 13.015], [8.254, 1.743, 11.493], [5.134, 2.926, 15.185], [6.69, 4.342, 6.746], [7.545, 0.778, 5.121], [4.416, 7.71, 5.85], [2.776, 3.269, 6.125], [7.979, 0.111, 11.179], [5.593, 3.934, 7.888], [2.401, 5.958, 5.567], [9.656, 5.201, 7.397], [9.346, 6.672, 6.786], [3.444, 5.891, 12.531], [8.824, 0.057, 5.85], [5.16, 1.378, 14.605], [10.296, 8.317, 11.331], [0.704, 8.446, 9.971], [1.202, 10.078, 5.943], [2.55, 5.073, 8.023], [4.798, 6.534, 8.167], [1.446, 4.88, 11.023], [4.158, 4.659, 10.275], [6.364, 1.635, 5.878], [6.649, 3.934, 10.518], [6.475, 1.238, 7.461], [8.056, 3.091, 10.602], [3.366, 1.736, 6.232], [7.773, 1.135, 8.444], [0.888, 9.844, 7.533], [2.97, 5.509, 11.027], [8.456, 7.984, 7.111], [6.737, 3.186, 5.633], [6.483, 0.644, 15.3], [7.445, 0.109, 9.638], [1.851, 8.677, 5.349], [3.116, 5.78, 18.603], [4.512, 2.192, 23.453], [7.435, 2.758, 17.278], [8.222, 3.427, 19.22], [0.765, 8.455, 19.738], [2.761, 1.044, 23.877], [1.073, 9.46, 18.041], [4.219, 9.145, 17.592], [2.759, 10.11, 22.349], [6.264, 10.108, 22.348], [1.216, 5.017, 18.192], [4.512, 3.445, 21.871], [6.797, 6.986, 12.976], [6.264, 8.735, 23.818], [9.762, 8.734, 23.829], [8.023, 8.697, 21.866], [4.058, 4.039, 17.857], [2.76, 6.296, 23.878], [7.731, 1.208, 19.231], [4.512, 0.72, 22.062], [9.759, 4.854, 22.354], [8.011, 5.973, 22.058], [6.263, 1.043, 23.876], [8.987, 8.02, 14.158], [8.08, 9.726, 19.659], [4.511, 7.443, 23.45], [0.386, 7.897, 14.752], [1.004, 8.697, 21.866], [8.014, 3.447, 21.869], [7.645, 9.458, 17.746], [8.716, 4.916, 17.784], [6.091, 9.658, 20.154], [1.011, 0.724, 22.06], [2.758, 4.856, 22.356], [4.51, 5.97, 22.063], [0.971, 3.801, 19.764], [9.333, 7.9, 19.464], [6.263, 3.485, 23.824], [2.602, 9.97, 20.157], [8.014, 0.724, 22.058], [6.726, 6.57, 16.805], [2.022, 1.295, 17.237], [1.011, 3.445, 21.874], [2.758, 8.736, 23.818], [6.262, 6.295, 23.876], [8.014, 2.19, 23.451], [6.262, 4.857, 22.353], [4.949, 7.389, 16.616], [4.513, 8.695, 21.866], [10.074, 10.235, 20.184], [4.859, 6.961, 18.806], [4.949, 7.207, 13.356], [10.272, 7.093, 16.523], [2.473, 7.422, 19.661], [9.679, 4.568, 20.268], [8.013, 7.443, 23.449], [2.376, 2.219, 19.749], [9.757, 3.482, 23.827], [6.693, 0.945, 17.436], [3.381, 2.622, 16.551], [1.008, 7.444, 23.45], [1.995, 3.808, 15.723], [9.758, 6.291, 23.878], [9.762, 10.105, 22.351], [9.762, 1.04, 23.879], [1.009, 5.971, 22.062], [4.267, 8.73, 19.595], [6.468, 4.049, 19.882], [2.86, 4.658, 20.288], [1.193, 0.843, 19.015], [2.762, 3.485, 23.829], [1.011, 2.19, 23.456], [5.366, 8.482, 14.963], [6.781, 4.483, 16.058], [8.576, 4.694, 14.946], [8.728, 5.972, 13.135], [0.793, 8.775, 12.567], [2.538, 9.831, 16.229], [0.498, 5.956, 14.264], [8.547, 7.079, 17.702], [7.227, 9.224, 14.09], [3.788, 0.893, 15.352], [2.684, 5.614, 14.739], [4.895, 5.902, 14.968], [2.408, 7.944, 14.885], [4.914, 1.508, 17.966], [3.154, 6.465, 16.76], [10.382, 4.895, 16.268], [9.833, 6.83, 11.528], [2.766, 0.078, 12.671], [4.55, 2.908, 19.705], [10.315, 2.35, 18.934]]}, "structure_after_r2SCAN": {"cell_angstrom": [10.5, 10.5, 29.0], "elements": "O Si Si O O Si Si O O Si O O Si O O O O O Si O O O O O O O O O Si O O Si O O O Si Si O O O Si O O O Si O O Si O O Si Si Si O Si O O O O Si O O Si Si Si O Si Si O O O O Hf Hf O Hf Hf O O O Hf Hf O O O O O O O O O O Hf O O O Hf Hf Hf O O O O O O Hf O Hf O O O O O O O O O Hf Hf Hf O O O Hf O O O Hf O O Hf Hf Hf O O Hf O O Hf O O Hf O Hf O Gd O Gd O Gd O Lu Gd O Gd O O O O Lu O O Gd O", "tags": "10001011111010010011000010101010111011110000100001011100011010100010011012111211221212221212222112122111222112121122222121111112121121222211112211111111111111111111", "positions_angstrom": [[10.403, 0.33, 9.554], [2.773, 7.508, 6.003], [5.548, 6.995, 6.807], [3.584, 1.217, 7.748], [2.294, 1.486, 10.031], [3.217, 6.475, 8.513], [-0.013, 4.426, 10.291], [0.697, 10.014, 14.499], [4.182, -0.138, 10.302], [4.145, 10.191, 11.939], [8.196, 2.556, 9.067], [2.497, 7.604, 7.602], [0.743, 1.369, 10.449], [8.548, 8.969, 5.845], [0.393, 4.509, 6.581], [9.063, 9.379, 11.211], [6.854, 7.806, 7.319], [10.115, 5.268, 8.944], [3.725, 1.132, 9.378], [4.688, 8.724, 12.273], [9.142, 8.653, 8.415], [6.147, 5.694, 6.045], [2.276, 0.732, 5.615], [8.913, 0.657, 7.382], [0.196, 2.831, 10.048], [10.33, 0.14, 5.238], [0.519, 0.88, 12.011], [8.212, 4.478, 7.289], [1.107, 10.138, 12.934], [4.796, 1.503, 5.465], [9.056, 4.21, 11.166], [2.027, 4.667, 6.535], [2.934, 6.74, 10.067], [6.916, 10.129, 12.27], [4.898, 2.172, 9.713], [0.05, 9.358, 8.835], [5.313, 3.698, 9.526], [4.796, 0.946, 12.822], [8.224, 1.683, 11.481], [4.797, 2.798, 14.959], [6.69, 4.342, 6.746], [7.545, 0.778, 5.121], [4.416, 7.71, 5.85], [2.776, 3.269, 6.125], [7.93, 0.053, 11.155], [5.593, 3.934, 7.888], [2.401, 5.958, 5.567], [9.656, 5.201, 7.397], [9.346, 6.672, 6.786], [3.389, 5.717, 12.474], [8.824, 0.057, 5.85], [4.885, 1.246, 14.415], [10.178, 8.193, 11.228], [0.682, 8.388, 9.937], [1.202, 10.078, 5.943], [2.55, 5.073, 8.023], [4.798, 6.534, 8.167], [1.395, 4.836, 11.006], [4.082, 4.514, 10.21], [6.364, 1.635, 5.878], [6.605, 3.87, 10.538], [6.475, 1.238, 7.461], [8.017, 3.033, 10.606], [3.366, 1.736, 6.232], [7.773, 1.135, 8.444], [0.888, 9.844, 7.533], [2.928, 5.393, 10.965], [8.456, 7.984, 7.111], [6.737, 3.186, 5.633], [6.182, 0.523, 15.152], [7.41, 0.099, 9.612], [1.851, 8.677, 5.349], [2.763, 5.545, 18.399], [4.177, 1.957, 23.226], [7.1, 2.504, 17.102], [7.906, 3.144, 19.01], [0.478, 8.258, 19.531], [2.426, 0.809, 23.65], [0.792, 9.231, 17.817], [4.053, 8.92, 17.495], [2.424, 9.875, 22.122], [5.929, 9.873, 22.121], [0.898, 4.766, 17.982], [4.176, 3.21, 21.644], [6.606, 6.833, 12.975], [5.928, 8.5, 23.591], [9.427, 8.5, 23.602], [7.687, 8.462, 21.639], [3.704, 3.822, 17.637], [2.424, 6.062, 23.651], [7.378, 0.992, 19.066], [4.176, 0.486, 21.835], [9.424, 4.62, 22.127], [7.676, 5.738, 21.831], [5.927, 0.808, 23.649], [8.816, 7.892, 14.041], [7.766, 9.506, 19.445], [4.176, 7.208, 23.223], [0.166, 7.701, 14.681], [0.668, 8.462, 21.639], [7.679, 3.212, 21.642], [7.339, 9.296, 17.533], [8.466, 4.6, 17.548], [5.783, 9.417, 19.954], [0.675, 0.489, 21.834], [2.423, 4.621, 22.129], [4.175, 5.735, 21.836], [0.636, 3.55, 19.551], [9.045, 7.711, 19.278], [5.928, 3.25, 23.597], [2.267, 9.713, 19.947], [7.678, 0.489, 21.831], [6.539, 6.37, 16.688], [1.746, 1.076, 17.036], [0.675, 3.211, 21.647], [2.422, 8.501, 23.591], [5.926, 6.06, 23.65], [7.678, 1.956, 23.224], [5.926, 4.622, 22.126], [4.748, 7.145, 16.548], [4.177, 8.46, 21.639], [9.756, 10.03, 19.951], [4.547, 6.686, 18.677], [4.767, 7.068, 13.325], [10.012, 6.802, 16.39], [2.145, 7.184, 19.445], [9.348, 4.311, 20.048], [7.678, 7.208, 23.222], [2.015, 1.968, 19.554], [9.422, 3.248, 23.6], [6.355, 0.705, 17.267], [3.065, 2.4, 16.338], [0.673, 7.209, 23.223], [1.659, 3.574, 15.534], [9.423, 6.056, 23.651], [9.426, 9.87, 22.124], [9.426, 0.805, 23.652], [0.674, 5.736, 21.835], [3.958, 8.45, 19.45], [6.172, 3.823, 19.651], [2.515, 4.416, 20.071], [0.859, 0.62, 18.768], [2.426, 3.251, 23.602], [0.675, 1.955, 23.229], [5.082, 8.32, 14.928], [6.535, 4.269, 15.863], [8.367, 4.441, 14.758], [8.556, 5.827, 13.015], [0.599, 8.605, 12.515], [2.395, 9.581, 16.087], [0.246, 5.786, 14.122], [8.342, 6.707, 17.612], [7.013, 9.066, 14.05], [3.502, 0.723, 15.111], [2.466, 5.391, 14.586], [4.707, 5.732, 14.905], [2.181, 7.715, 14.671], [4.56, 1.283, 17.703], [2.9, 6.311, 16.602], [10.125, 4.614, 16.04], [9.691, 6.704, 11.35], [2.647, -0.304, 12.543], [4.226, 2.666, 19.482], [9.984, 2.112, 18.685]]}, "run_times": ["melt and quench of 2 cells with the learned potential PET-MAD, 64 runs (164 atoms): 1,991 to 5,593 s each on 4 vCPUs (AMD EPYC, Intel Xeon).", "r²SCAN relaxation in VASP, 128 runs (164 atoms): 2,190 to 6,919 s each on 16 vCPUs (AMD EPYC, Intel Xeon).", "a step, with no result as it stopped with an error, 8 runs: 3,705 to 4,633 s each on 16 vCPUs (AMD EPYC, Intel Xeon)."]}